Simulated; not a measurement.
{"formula": "La5S6", "space_group": "C2/m", "property": "optical response and colour of a metal", "method": {"name": "r²SCAN+rVV10", "program": "dft", "known_error": "In our tests on 21 metals, its reflectance near 633 nm missed the measured one by 4 percentage points in the median, but by 19 to 28 in copper, TiN and AuAl₂, and in an earlier test by 38 in VN."}, "notes": ["The spectrum is that of independent particles, without local fields or spin–orbit coupling. The free electrons' damping isn't calculated, but taken as 0.1 eV. The transitions between bands are smeared by 0.1 eV, and their lifetimes, which would smooth peaks and dips, are left out.", "A reflectance is a flat surface's at normal incidence, and the colour is that of its mirror reflection in daylight. They and ε are means over polarisations. The film is free-standing and has that mean ε, and the sunlight is AM1.5G. The sphere is far smaller than the wavelength, and a value for a range is a mean over photon energy. The dip is the lowest clear local minimum from 390 to 750 nm, and its place is only rough.", "r²SCAN+rVV10 misplaces the f levels of La, so the transitions from or to them are unreliable.", "The lowest plasmon is taken as the first energy at which ε₁ rises through zero with an ε₂ under 2, or under 5 if that zero is sharp. The strongest peak of energy loss can lie far higher."], "values": {"unscreened_plasma_energy_of_free_electrons_eV": 3.6, "least_unscreened_plasma_energy_over_polarisations_eV": 3.21, "polarisation_of_plasmon_and_onset": "in the direction in which the crystal conducts best", "lowest_plasmon_eV": 1.71, "interband_onset_eV": null, "width_of_clear_window_above_plasmon_eV": 0.25, "reflectance_percent": {"450 nm": 13, "550 nm": 11, "633 nm": 7, "650 nm": 7}, "permittivity_at_633_nm": {"ε1": 1.6, "ε2": 1.4}, "dip_in_reflectance": {"wavelength_nm": 630, "reflectance_percent": 7}, "interband_ε2": {"0.5 eV": 3.6, "0.75 eV": 15, "1 eV": 5.8, "1.25 eV": 2.5, "1.5 eV": 1.5, "2 eV": 1.2, "3 eV": 1.3, "5 eV": 6.6}, "colour_CIELAB": {"L*": 39, "a*": -12, "b*": -7, "C*": 14}, "sunlight_absorbed_by_an_opaque_piece_percent": 61, "daylight_through_a_10_nm_film_percent": 82, "width_of_hyperbolic_range_eV": 0.0, "absorption_of_a_small_sphere_in_water_um2_per_um3": {"400 to 700 nm": 11, "700 to 1350 nm": 29}, "mean_interband_ε2_from_800_to_2500_nm": 6.3}, "structure": {"cell": {"a": 7.2, "b": 12.432, "c": 7.141, "beta": 109.43}, "sites": [["La", "2a", 0, 0, 0], ["La", "4g", 0, 0.3382, 0], ["La", "4h", 0, 0.167, 0.5], ["S", "4i", 0.2465, 0, 0.7464], ["S", "8j", 0.2459, 0.1689, 0.2458]], "relaxed_in": "r²SCAN+rVV10", "starting_structure": "a calculated one from the Alexandria database"}, "ground_state": {"method": "r²SCAN+rVV10", "program": "dft", "energy_above_hull_meV_per_atom": 62, "magnetic_order": "none"}, "notes_on_the_results": {"notes": ["The free electrons' plasma energy is 3.60 eV (4.0 at 32° from c, 3.6 along b and 3.2 at 12° from a). The plasmon is given for light polarised in the direction in which the crystal conducts best. With the transitions between bands, the lowest plasmon lies at 1.71 eV, where that polarisation's ε₁ rises through zero and ε₂, with the free electrons' part, is 1.1.", "Up to 8 eV, the mean ε₂ of the transitions between bands has local peaks of 15 at 0.8 eV and 2.7 at 2.6 eV. For light polarised in the direction in which the crystal conducts best, the ε₂ of the transitions between bands is already over 1 at 0.3 eV, the lowest energy that is looked at, so no onset is given. But it falls under 1 higher up. Counting only energies below 5 eV, it stays there longest from 1.35 eV, and that stretch ends at 1.96 eV. It stays under 1 from the plasmon up to 1.96 eV, which is a clear window of 0.25 eV.", "Between 0.5 and 5 eV, a small sphere of it in water absorbs with its most prominent peak at 1.43 eV, where its cross-section for each volume is 75 μm² per μm³ and ε is −3.3 + 1.5i. The sphere's plasmon needs ε₁ near −3.5 and a small ε₂.", "From 7.75 eV to 7.85 eV, ε₁ is negative for one polarisation and positive for another. But to count as hyperbolic it has to be larger in size than ε₂ in both, and no such range is 0.05 eV wide. Within that stretch it comes nearest at 7.79 eV, where ε is −0.24 + 7.3i along b and 0.26 + 7.3i at 15° from c."]}, "run_times": {"this_property": ["r²SCAN+rVV10 single point with independent-particle optics (11 atoms, 6×6×6 k-mesh, 190 bands, k·p interpolation between the k-points): 67 s on 16 vCPUs (AMD EPYC)."]}}